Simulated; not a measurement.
{"formula": "Ba2HfO4", "space_group": "I4/mmm", "property": "point defect", "of": {"defect": "interstitial Ba"}, "method": {"name": "HSE06 supercell at one k-point, with the atoms held where r²SCAN left them after a search in PBEsol, and corrected for its size", "program": "VASP 6.6.1, with our DFT code for the band gap and the permittivities, and pydefect 0.10.1 for the correction", "known_error": "This sort of defect wasn't checked systematically, but donors' levels deeper than 0.1 eV were 0.3 eV from measured ones on average, and anion vacancies' 0.5 eV."}, "notes": ["Charges from +2 to 0 were calculated, in a supercell of 63 atoms whose images lie 11.1 Å apart. There, at one mean-value k-point, away from Γ, VASP relaxed seven defect structures with PBEsol, and then, with r²SCAN, the best at each charge that the defect held. A relaxation stops, often at its first step in the second functional, once it is predicted to gain under 4 meV more in the first or 8 meV in the second, and that gain is counted. One that runs out of steps may have up to 50 meV left. The size correction (after Kumagai and Oba) uses a static permittivity of 19 to 34 by axis.", "VASP then ran HSE06 on four of the defect's structures and on the perfect cell, with the atoms held. Those are the states that were stable in r²SCAN or might become so, and the hybrid hasn't tested any other charge. The valence-band top is the perfect cell's highest level, moved by r²SCAN's step from its k-point to the true top, and the gap of 4.9 eV is HSE06's by our DFT code. These values leave out spin–orbit coupling, which hardly changes the ground state's gap.", "Only its likeliest places were calculated, so a lower one may have been missed. Only the nearest neighbours are listed, so longer bonds may be left out.", "The remaining notes are on the crystal's structure and ground state.", "The gap in r²SCAN is typically 20 to 30% too narrow, by our tests."], "caution": "Some of these results are doubtful; see the notes after them.", "values": {"host_band_gap_eV": 4.85, "stable_charges": [2, 1, 0], "further_charges_may_be_stable": true, "transition_levels": [{"charges": "+2/+1", "above_valence_band_eV": 4.46, "below_conduction_band_eV": 0.39}, {"charges": "+1/0", "above_valence_band_eV": 4.58, "below_conduction_band_eV": 0.27}]}, "structure": {"cell": {"a": 4.166, "c": 13.482}, "sites": [["Ba", "4e", 0, 0, 0.3524], ["Hf", "2a", 0, 0, 0], ["O", "4c", 0, 0.5, 0], ["O", "4e", 0, 0, 0.1561]], "relaxed_in": "r²SCAN", "starting_structure": "a calculated one from the Materials Project"}, "ground_state": {"method": "r²SCAN", "program": "our DFT code", "energy_above_hull_meV_per_atom": 0, "magnetic_order": "none"}, "notes_on_the_results": {"notes": ["As the Fermi level rises through the gap, the defect's charge goes from +2 to +1, then 0. (+2/+1) lies 4.46 eV above the valence-band top and 0.39 eV below the conduction-band bottom. (+1/0) lies 4.58 eV above the valence-band top and 0.27 eV below the conduction-band bottom. No negative state was found to be stable in the gap.", "Counting from the valence-band top, the study from r²SCAN's energies, in the same gap, has (+2/+1) at 4.20 eV; (+1/0) unsettled at 4.71 eV. That study's energy at a charge of +1 isn't plain r²SCAN's, whose self-interaction tends to spread a carrier. The trapped electron's energy is taken from its orbital, as calculated in the same structure without that carrier. Not all of that study's levels are settled.", "At a charge of +2, it has 6 O at 2.56 to 3.02 Å and 4 Ba at 2.99 Å. At a charge of +1, with one unpaired electron and 33% of the atoms' spin on one Ba, it has 6 O at 2.65 to 2.96 Å and 4 Ba at 2.95 to 2.98 Å. At a charge of 0, it has 6 O at 2.73 to 2.95 Å and 4 Ba at 2.94 to 2.98 Å.", "With self-interaction taken out, the study in r²SCAN traps an electron 0.66 eV from the conduction-band bottom, at a charge of +1. Methods can differ by half an eV or more on such a carrier, even on one structure.", "No run was made at a negative charge, since the search stops where PBEsol shows no level of the defect's own for more electrons, so such a state isn't ruled out.", "The charge +1 is stable by only 0.06 eV, which is within this method's error, so it may not be stable at all. HSE06 often makes so wide a gap too narrow, by a few tenths of an eV or, in the widest, by over 2 eV, so levels may lie further from one edge or both than is given, and one just inside the true gap may be missed."]}, "run_times": {"this_property": ["Our DFT code, r²SCAN single point (7 atoms, 72 k-points): 5 s on 4 vCPUs (AMD EPYC).", "Our DFT code, HSE06 single point with band energies (7 atoms, 75 k-points, bands at 6 k-points): 46 s on 16 vCPUs (AMD EPYC).", "Our DFT code, r²SCAN single point with band energies (7 atoms, 147 k-points, bands at 4 k-points): 6 s on 4 vCPUs (AMD EPYC).", "Our DFT code, r²SCAN DFPT Γ-point phonons, permittivity and Born charges with their ground state (7 atoms, 72 k-points, further k-points of its own for the field's response): 35 s on 4 vCPUs (AMD EPYC).", "pydefect, finite-size charge corrections, 14 runs: 2 to 3 s each on 4 vCPUs, summing to 32 s.", "Its runs, timed or not, include those on the perfect crystal, and the semilocal search for the defect's structures."]}}